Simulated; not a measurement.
{"formula": "LaZnTl", "space_group": "P6_3/mmc", "property": "Raman spectrum", "method": {"name": "harmonic modes at Γ, from force constants by displacements in r²SCAN", "program": "The DFT code, with our own scripts for the modes and their symmetries", "known_error": "In our tests on 8 metals, half of 23 measured Raman lines were met within 2.1%, but three were 13 to 15% off; none of those crystals had an imaginary mode at Γ."}, "notes": ["The lines' areas aren't calculated.", "Scattering by magnons is left out.", "The k-points can move a metal's low modes far: in our tests a denser mesh raised one by half in one metal, and made a large imaginary one real in another.", "The vibrations are calculated without spin–orbit coupling, which can shift them with such heavy atoms.", "The remaining notes are on the crystal's structure and ground state.", "A real form can lie above another if it is made at high pressure or temperature. DFT can also misrank two forms, as r²SCAN puts rutile above anatase, and hcp Co above bcc."], "caution": "Some of these results are doubtful; see the notes after them.", "structure": {"cell": {"a": 4.763, "c": 8.003}, "sites": [["La", "2a", 0, 0, 0], ["Zn", "2c", "1/3", "2/3", 0.25], ["Tl", "2d", "1/3", "2/3", 0.75]], "relaxed_in": "r²SCAN", "starting_structure": "a calculated one from the Materials Project"}, "values": {"lines_allowed_by_symmetry": 2, "strongest_line_cm-1": null, "strongest_line_percent_of_area": null, "strongest_line_efficiency_1e-9_per_cm_per_sr": null, "total_efficiency_1e-9_per_cm_per_sr": null, "lines": [{"frequency_cm-1": 65, "symmetry": "E2g", "kinetic_energy_and_motion": "Tl 78%, Zn 22%"}, {"frequency_cm-1": 161, "symmetry": "E2g", "kinetic_energy_and_motion": "Zn 78%, Tl 22%"}], "optical_modes_by_where_symmetry_allows_them": {"Raman": "2E2g", "infrared": "2A2u + 2E1u", "neither Raman nor infrared": "2B1g + B2u + E2u"}}, "ground_state": {"method": "r²SCAN", "program": "dft", "energy_above_hull_meV_per_atom": 45, "magnetic_order": "ferromagnetic", "kind_of_order_is_decided_in_this_method": false}, "notes_on_the_results": {"notes": ["In r²SCAN the crystal has no gap, so any laser would be in resonance.", "An imaginary frequency means that in r²SCAN the crystal would distort along that vibration. Moving the atoms along the vibration at 99i cm⁻¹ would lower the space group to P6_3mc.", "An imaginary mode, A2u at 99i cm⁻¹, isn't Raman-active, and so isn't among the lines.", "Its harmonic spectrum, by frozen waves, has a mode of 96i cm⁻¹ at Γ, so the crystal may distort at 0 K, and all of this is for the undistorted structure. r²SCAN can invent an imaginary mode in a magnetic metal: in our test it gave a stable ferromagnet (hcp Co) a large one, in two programs.", "The remaining notes are on the crystal's structure and ground state.", "The crystal lies 45 meV per atom above another structure of this formula, one from OQMD in space group P6_3mc.", "DFT often gives a metal weak moments that the real one lacks, so this one's may not be real."]}, "run_times": {"this_property": ["r²SCAN finite-difference Γ-point phonons with their ground state (6 atoms, 726 k-points, spin-polarised): 2.6 min on 16 vCPUs (AMD EPYC)."]}}